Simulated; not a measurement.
{"material": "amorphous Al₅₆Hf₄₄ oxynitride with 26% N", "family": "amorphous high-κ oxides", "design": {"base": "Hf", "second": "Al", "second_percent": 56, "third": null, "third_percent": 0, "fourth": null, "fourth_percent": 0, "nitrogen": 26}, "nominal_atomic_percent": {"Al": 22.2, "Hf": 17.45, "N": 15.69, "O": 44.66}, "method": "The learned potential PET-MAD-S 1.6 cooled 6 melts of about 101 atoms (starting temperature 4000 to 4500 K) at 88 to 98 K/ps, with its pressure corrected to DFT's, to 45% of their starting temperature, and then to 300 K in a few ps. r²SCAN+rVV10 then relaxed each glass's atoms and volume at 0 K. Springs kept the hot anions from pairing. So fast a quench leaves more disorder than a real glass has, and the composition may really crystallise or unmix. VASP then calculated the cells in r²SCAN+rVV10 at one k-point, without spin. A cell counts as relaxed if no force is over 0.15 eV/Å. A learned potential proposes how the ions follow a strain or a field, and directions in which it slides are pinned. That can leave one cell's modulus a fifth too high. The moduli are Voigt's averages, an upper bound. Neighbours are counted within 1.32 times the cation's usual distance to its three nearest anions, and their means are over the cations. The mean bond length averages each kind of bond's median. The formation energy is from the elements' crystals and molecules, whose runs had their own cutoff and k-meshes, with no correction. The electrons' responses are plain r²SCAN's. The spectrum is of independent electrons on a finer mesh, with the empty bands raised by HSE06's shift. Tauc's line is fitted where α is 30,000 to 200,000 per cm, and no gap is given where it ends well below the cells' lowest transitions. The index is at 633 nm, from ε∞ in a finite field, with that spectrum's dispersion.", "check_against_measurements": {"summary": "Against measurements on dense films and bulk glasses of oxides and oxynitrides, this method's mean error, and its root-mean-square error in a change, were: density 1% low and 5% (45 cases); Young's modulus 18% low and 21% (29 cases); index 1% high and 3% (34 cases); dielectric constant κ 3% low and 37% (76 cases); Tauc gap 13% low and 23% (31 cases, and 1 with no value). Over amorphous materials of all sorts, they were 1% high and 2% for 50 bond lengths, and 1% high and 13% for 53 coordination numbers. No formation energy or thermal conductivity was compared.", "properties": {"density": {"bar": "met", "least_change_taken_as_resolved": "12%"}, "Young's modulus": {"bar": "missed, with an error in a change of 21% (23% among films), against a bar of 11% and 64% for predicting no change", "least_change_taken_as_resolved": "26%"}, "refractive index": {"bar": "missed, with an error in a change of 4.1% among films, against a bar of 3.5% and 19% for predicting no change", "least_change_taken_as_resolved": "7%"}, "dielectric constant κ": {"bar": "missed, with an error in a change of 37% (45% among films), against a bar of 15% and 90% for predicting no change", "least_change_taken_as_resolved": "57%"}, "Tauc gap": {"bar": "missed, with an error in a change of 23%, against a bar of 9% and 39% for predicting no change", "least_change_taken_as_resolved": "26%"}, "mean bond length": {"bar": "missed, with an error in a change of 2.7% among films, against a bar of 2% and 22% for predicting no change", "least_change_taken_as_resolved": "4%"}, "mean coordination number": {"bar": "missed, with an error in a change of 13% (15% among films), against a bar of 10% and 69% for predicting no change", "least_change_taken_as_resolved": "17%"}}}, "density_g_per_cm3": {"mean": 6.572, "standard_error": 0.062, "cells": 6}, "youngs_modulus_gpa": {"mean": 159.629, "standard_error": 4.493, "cells": 6}, "refractive_index": {"mean": 2.046, "standard_error": 0.005, "cells": 4}, "static_dielectric_constant": {"mean": 14.701, "standard_error": 0.739, "cells": 4}, "tauc_gap_ev": {"mean": 4.252, "standard_error": 0.062, "cells": 4}, "mean_coordination": {"mean": 5.071, "standard_error": 0.024, "cells": 6}, "mean_bond_length_angstrom": {"mean": 1.982, "standard_error": 0.004, "cells": 6}, "formation_energy_ev_per_atom": {"mean": -2.893, "standard_error": 0.006, "cells": 6}, "reuss_lower_bound_on_youngs_modulus_gpa": 144.586, "neighbours": {"Al": {"N": {"number": 1.281, "median_distance_angstrom": 1.878}, "O": {"number": 3.037, "median_distance_angstrom": 1.804}}, "Hf": {"N": {"number": 1.811, "median_distance_angstrom": 2.144}, "O": {"number": 4.217, "median_distance_angstrom": 2.115}}, "N": {"Al": {"number": 1.821, "median_distance_angstrom": 1.878}, "Hf": {"number": 2.021, "median_distance_angstrom": 2.144}}, "O": {"Al": {"number": 1.507, "median_distance_angstrom": 1.804}, "Hf": {"number": 1.643, "median_distance_angstrom": 2.115}}}, "spectrum": {"note": "Near and below the gap it includes the defect states that so fast a quench leaves.", "photon_energy_ev": [3.3, 3.8, 4.3, 4.8, 5.3, 5.8, 6.3, 6.8, 7.3], "epsilon_2": [0.0, 0.0, 0.061, 0.304, 0.934, 1.818, 2.512, 3.219, 3.771]}, "notes_on_the_results": {"remarks": ["HSE06's highest filled and lowest empty levels at Γ, which may be a defect's, lie 4.05, 4.06, 4.01, 4.18 eV apart in the cells. It puts the six levels on each side of the gap 0.90 eV further apart, on average, than r²SCAN does.", "Tauc's line is fitted to the cells' mean r²SCAN spectrum of independent electrons, raised by that much, where α is 30,000 to 200,000 cm⁻¹. α first reaches 10,000 cm⁻¹ at 4.55 eV and 100,000 cm⁻¹ at 5.30 eV.", "The cells' own indices are 2.058, 2.050, 2.034, 2.044, and those cells' mean density is 6.564 g/cm³."]}, "run_times": ["melt and quench on the learned potential PET-MAD-S 1.6 (with VASP's single points, to correct its pressure), 6 runs (101 to 103 atoms): 3,340 to 12,921 s each on 4 vCPUs (AMD EPYC).", "r²SCAN+rVV10 relaxation in VASP, 6 runs (101 to 103 atoms): 213 to 438 s each on 16 vCPUs (AMD EPYC, Intel Xeon).", "r²SCAN response to a field in VASP, 4 runs (101 to 103 atoms): 816 to 1,374 s each on 16 vCPUs (AMD EPYC, Intel Xeon).", "r²SCAN+rVV10 force constants in VASP, 4 runs (101 to 103 atoms): 492 to 740 s each on 16 vCPUs (AMD EPYC, Intel Xeon).", "r²SCAN+rVV10 elastic constants in VASP, 6 runs (101 to 103 atoms): 664 to 1,297 s each on 16 vCPUs (AMD EPYC, Intel Xeon).", "HSE06 levels in VASP, 4 runs (101 to 103 atoms): 119 to 224 s each on 16 vCPUs (AMD EPYC, Intel Xeon).", "r²SCAN optical spectrum in VASP, 4 runs (101 to 103 atoms): 470 to 726 s each on 16 vCPUs (AMD EPYC, Intel Xeon)."]}